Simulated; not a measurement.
{"formula": "Ba7Sr5Mo4N16", "space_group": "P2_1", "property": "orbital make-up of the electronic states", "method": {"name": "r²SCAN, with Löwdin's projections of the states", "program": "our DFT code", "known_error": "In our tests on 61 crystals, our DFT code and VASP agreed within 0.05 eV on a centre and 1 point on a share nine times in ten, but another choice of orbitals often changes a share by 10 to 60% of itself, and typically moves a centre by 0.1 eV, or by 0.3 for an early metal's d and 0.7 for a metal's p."}, "notes": ["Our DFT code projects the states on free atoms' orbitals, made orthogonal by Löwdin's method, and our own script averages over energy, so counts and shares are approximate.", "A shell's centre is the mean energy of the middle 80% of its filled states, over all its element's atoms, and its marks are the means around their 10% and 90% points. Its count includes its share of the bonds, so a formally empty shell has one too.", "What a shell has below the lowest energy that is counted, as in the 2s bands of N, O and F, is left out, so its count can be short.", "Energies are from the valence-band top, and states are counted down to −12 eV, or −17 for Ba 5p. A shell may have gaps between its marks, so its centre is a mean and needn't be a level. Weight in a distant band can pull a mark far out, and the centre too.", "The shares of the highest filled and the lowest empty state are means over any states that are degenerate with them. Those within 0.3 eV can differ, since a flatter band nearby can outweigh that state.", "The rest of the states lies in shells that aren't named, such as most elements' outer s, or in no orbital, as between the atoms. Most metals' empty p shells aren't projected on, so their neighbours' counts and shares take in part of that weight.", "The empty d shells of Ba and Sr are projected on for the shares, and not for the counts.", "The d shells of Ba and Sr are wide enough to take in part of the neighbours' states, so their weight in the filled states can be too high.", "These states are calculated without spin–orbit coupling, which would split Ba 5p.", "The remaining notes are on the crystal's structure and ground state.", "The gap in r²SCAN is typically 20 to 30% too narrow, by our tests."], "values": {"filled_shells": {"Ba 5p": {"electrons_per_atom": 5.9, "centre_eV": -11.9, "lower_mark_eV": -13.3, "upper_mark_eV": -10.9}, "Mo 4d": {"electrons_per_atom": 4.2, "centre_eV": -2.93, "lower_mark_eV": -6.0, "upper_mark_eV": -2.6}, "N 2p": {"electrons_per_atom": 4.4, "centre_eV": -1.44, "lower_mark_eV": -3.0, "upper_mark_eV": -0.3}}, "shares_within_0.3_eV_of_the_valence_band_top_percent": {"N 2p": 86, "Ba 5d": 6, "Sr 4d": 3, "the rest": 4}, "shares_within_0.3_eV_of_the_conduction_band_bottom_percent": {"Ba 5d": 35, "Mo 4d": 22, "Sr 4d": 22, "N 2p": 10, "the rest": 11}, "shares_of_the_highest_filled_state_percent": {"N 2p": 89, "Sr 4d": 3, "Ba 5d": 3, "the rest": 4}, "shares_of_the_lowest_empty_state_percent": {"Ba 5d": 38, "Mo 4d": 22, "Sr 4d": 21, "N 2p": 8, "the rest": 11}}, "structure": {"cell": {"a": 10.016, "b": 10.613, "c": 12.015, "beta": 90.1}, "sites": [["Ba", "2a", 0.0509, 0, 0.379], ["Ba", "2a", 0.054, 0.5018, 0.1168], ["Ba", "2a", 0.1228, 0.8022, 0.6436], ["Ba", "2a", 0.3743, 0.7432, 0.3524], ["Ba", "2a", 0.3774, 0.2446, 0.1466], ["Ba", "2a", 0.4391, 0.0455, 0.8841], ["Ba", "2a", 0.4441, 0.5441, 0.616], ["Sr", "2a", 0.1278, 0.3065, 0.863], ["Sr", "2a", 0.2173, 0.3953, 0.3945], ["Sr", "2a", 0.2169, 0.8973, 0.1049], ["Sr", "2a", 0.2833, 0.1491, 0.6057], ["Sr", "2a", 0.2824, 0.6486, 0.8967], ["Mo", "2a", 0.0428, 0.6764, 0.3813], ["Mo", "2a", 0.0472, 0.1752, 0.1119], ["Mo", "2a", 0.4497, 0.3685, 0.8842], ["Mo", "2a", 0.4531, 0.8681, 0.6157], ["N", "2a", 0.05, 0.5417, 0.827], ["N", "2a", 0.0559, 0.0475, 0.6837], ["N", "2a", 0.0679, 0.779, 0.9693], ["N", "2a", 0.0715, 0.2785, 0.5354], ["N", "2a", 0.1207, 0.7778, 0.2729], ["N", "2a", 0.1252, 0.2736, 0.2225], ["N", "2a", 0.1744, 0.6137, 0.4773], ["N", "2a", 0.1784, 0.1164, 0.0145], ["N", "2a", 0.3218, 0.4317, 0.9823], ["N", "2a", 0.3242, 0.9312, 0.5182], ["N", "2a", 0.3641, 0.2678, 0.7793], ["N", "2a", 0.3716, 0.7655, 0.7216], ["N", "2a", 0.4304, 0.2666, 0.4658], ["N", "2a", 0.4325, 0.7655, 0.0358], ["N", "2a", 0.4482, 0.4959, 0.3165], ["N", "2a", 0.4506, 0.9958, 0.1828]], "relaxed_in": "r²SCAN", "starting_structure": "a calculated one from the Materials Project"}, "ground_state": {"method": "r²SCAN", "program": "our DFT code", "energy_above_hull_meV_per_atom": 0, "magnetic_order": "none"}, "notes_on_the_results": {"notes": ["The highest energy at which Ba 5p holds most of the states is −10.62 eV, and the next band begins 7.10 eV above that."]}, "run_times": {"this_property": ["Our DFT code, r²SCAN single point with density of states, 2 runs (64 atoms, 3×3×3 k-mesh, 180-point k-mesh for the density of states): 18 to 42 min each on 16 vCPUs.", "Of these, the runs added for the analysis of the shells (methods run: r²SCAN) used 4.8 vCPU-hours.", "Of these, the runs added for the analysis of the band edges (methods run: r²SCAN) used 11 vCPU-hours.", "A calculation may also rest on runs that weren't added for it."]}}